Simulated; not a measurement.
{"formula": "Ca3SnBr8", "space_group": "R-3m", "property": "band gap", "method": {"name": "HSE06, without phonons or spin–orbit coupling, but for the values that name the coupling", "program": "dft", "known_error": "In our tests on 31 oxides and halides of Zn, Cd, Ga, In, Ge, Sn or Sb, HSE06's gap was nearly always narrower than the measured one, by 0.55 eV on average."}, "notes": ["The change that spin–orbit coupling makes to the gap is from HSE06 made self-consistent with it.", "Coordinates of k are in the reciprocal axes of the conventional cell."], "structure": {"cell": {"a": 8.534, "c": 18.653}, "sites": [["Ca", "9d", 0.5, 0, 0.5], ["Sn", "3b", 0, 0, 0.5], ["Br", "6c", 0, 0, 0.2497], ["Br", "18h", 0.1624, 0.8376, 0.0825]], "relaxed_in": "r²SCAN+rVV10", "starting_structure": "a calculated one from the Alexandria database"}, "values": {"band_gap_eV": 3.84, "gap_type": "indirect", "valence_top_at": "zone-boundary point k = (0, 0.5, 1)", "conduction_bottom_at": "zone-boundary point k = (0, 0, 1.5)", "least_direct_gap_eV": 4.17, "least_direct_gap_at": "zone-boundary point k = (0.5, 0, 0.5)", "band_gap_with_spin_orbit_eV": 3.79, "least_direct_gap_with_spin_orbit_eV": 4.09}, "ground_state": {"method": "r²SCAN+rVV10", "program": "dft", "energy_above_hull_meV_per_atom": 11, "band_gap_eV": 3.33, "band_gap_with_spin_orbit_eV": 3.28, "magnetic_order": "none"}, "run_times": {"this_property": ["HSE06 single point with band energies, 2 runs (12 atoms, 16 k-points): 13 s (bands at 2 k-points) and 18 s (bands at 3 k-points) on 16 vCPUs (AMD EPYC).", "HSE06+SOC single point with band energies (12 atoms, 16 k-points, bands at 2 k-points): 98 s on 16 vCPUs (AMD EPYC).", "Together these used 34 vCPU-minutes."]}}